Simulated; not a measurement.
{"formula": "SrAg6Zn6", "space_group": "Immm", "property": "optical response and colour of a metal", "method": {"name": "r²SCAN", "program": "dft", "known_error": "In our tests on 21 metals, its reflectance near 633 nm missed the measured one by 4 percentage points in the median, but by 19 to 28 in copper, TiN and AuAl₂, and in an earlier test by 38 in VN."}, "notes": ["The spectrum is that of independent particles, without local fields or spin–orbit coupling. The free electrons' damping isn't calculated, but taken as 0.1 eV. The transitions between bands are smeared by 0.1 eV, and their lifetimes, which would smooth peaks and dips, are left out.", "A reflectance is a flat surface's at normal incidence, and the colour is that of its mirror reflection in daylight. They and ε are means over polarisations. The film is free-standing and has that mean ε, and the sunlight is AM1.5G. The sphere is far smaller than the wavelength, and a value for a range is a mean over photon energy.", "r²SCAN puts the filled d bands of Ag too high, so any transitions from them begin too low, in a true metal by some tenths of an eV.", "The lowest plasmon is taken as the first energy at which ε₁ rises through zero with an ε₂ under 2, or under 5 if that zero is sharp. The strongest peak of energy loss can lie far higher. Over 8 eV ε₁ often grazes zero, so the plasmon can be many eV wide, and another zero could have counted. Its energy hasn't been tested against measurement."], "structure": {"cell": {"a": 5.152, "b": 9.264, "c": 9.376}, "sites": [["Sr", "2a", 0, 0, 0], ["Ag", "4g", 0, 0.3512, 0], ["Ag", "4h", 0, 0.2903, 0.5], ["Ag", "4i", 0, 0, 0.3496], ["Zn", "4j", 0.5, 0, 0.2323], ["Zn", "8k", 0.25, 0.25, 0.25]], "relaxed_in": "r²SCAN", "starting_structure": "a calculated one from the Alexandria database"}, "values": {"unscreened_plasma_energy_of_free_electrons_eV": 6.03, "least_unscreened_plasma_energy_over_polarisations_eV": 5.86, "polarisation_of_plasmon_and_onset": "none, as they are those of the mean ε", "lowest_plasmon_eV": 8.42, "interband_onset_eV": null, "reflectance_percent": {"450 nm": 71, "550 nm": 77, "633 nm": 80, "650 nm": 80}, "permittivity_at_633_nm": {"ε1": -19, "ε2": 13}, "interband_ε2": {"0.5 eV": 88, "0.75 eV": 65, "1 eV": 52, "1.25 eV": 38, "1.5 eV": 23, "2 eV": 12, "3 eV": 5.9, "5 eV": 4.4}, "plasmonic_quality_−ε1/ε2_at_633_nm": 1.5, "colour_CIELAB": {"L*": 90, "a*": 0, "b*": 5, "C*": 5}, "sunlight_absorbed_by_an_opaque_piece_percent": 21, "daylight_through_a_10_nm_film_percent": 30, "width_of_hyperbolic_range_eV": 0.0, "absorption_of_a_small_sphere_in_water_um2_per_um3": {"400 to 700 nm": 18, "700 to 1350 nm": 2.3}, "mean_interband_ε2_from_800_to_2500_nm": 51}, "ground_state": {"method": "r²SCAN", "program": "dft", "energy_above_hull_meV_per_atom": 15, "magnetic_order": "none"}, "notes_on_the_results": {"notes": ["The free electrons' plasma energy is 6.03 eV (5.9 along a, 6.2 along b and 6.1 along c). With the transitions between bands, the lowest plasmon lies at 8.42 eV, where the mean ε₁ rises through zero and ε₂, with the free electrons' part, is 1.9. By axis, the lowest plasmons are: 7.96 eV along a, none under 8 eV (a zero at 7.91 eV is too damped) along b and none under 8 eV along c.", "Up to 8 eV, the mean ε₂ of the transitions between bands has a local peak of 4.5 at 4.8 eV. It is already over 1 at 0.3 eV, the lowest energy that is looked at, so no onset is given. A clear window, in which it stays under 1 just above the plasmon, is looked for only where the plasmon lies under 5 eV.", "At 633 nm, depending on the polarisation, it reflects 80% along a, 84% along b and 76% along c, a contrast of 8 points.", "Between 0.5 and 5 eV, a small sphere of it in water absorbs with its most prominent peak at 4.00 eV, where its cross-section for each volume is 114 μm² per μm³ and ε is −3.2 + 3.4i for the polarisation that absorbs most. The sphere's plasmon needs ε₁ near −3.5 and a small ε₂.", "From 7.91 eV to 8 eV, the highest that is looked at, ε₁ is negative for one polarisation and positive for another. But to count as hyperbolic it has to be larger in size than ε₂ in both, and no such range is 0.05 eV wide. Within that stretch it comes nearest at 7.99 eV, where ε is 0.01 + 1.7i along a, 0.03 + 2.1i along b and −0.16 + 2.0i along c."]}, "run_times": {"this_property": ["r²SCAN single point with independent-particle optics (13 atoms, 320 k-points, 80-point k-mesh for the optics, 173 bands, k·p interpolation between the k-points): 2.2 min on 4 vCPUs (AMD EPYC)."]}}